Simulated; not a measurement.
{"formula": "Ti2VCo3", "space_group": "P4/mmm", "property": "optical response and colour of a metal", "method": {"name": "r²SCAN", "program": "dft", "known_error": "In our tests on 21 metals, its reflectance near 633 nm missed the measured one by 4 percentage points in the median, but by 19 to 28 in copper, TiN and AuAl₂, and in an earlier test by 38 in VN."}, "notes": ["The spectrum is that of independent particles, without local fields or spin–orbit coupling. The free electrons' damping isn't calculated, but taken as 0.1 eV. The transitions between bands are smeared by 0.1 eV, and their lifetimes, which would smooth peaks and dips, are left out.", "A reflectance is a flat surface's at normal incidence, and the colour is that of its mirror reflection in daylight. They and ε are means over polarisations. The film is free-standing and has that mean ε, and the sunlight is AM1.5G. The sphere is far smaller than the wavelength, and a value for a range is a mean over photon energy.", "These are the figures of the magnetic order that is given, and can change much with that order. The plasma energy and colour can be far off if the moments are false.", "The lowest plasmon is taken as the first energy at which ε₁ rises through zero with an ε₂ under 2, or under 5 if that zero is sharp. The strongest peak of energy loss can lie far higher. Over 8 eV ε₁ often grazes zero, so the plasmon can be many eV wide, and another zero could have counted. Its energy hasn't been tested against measurement.", "The remaining notes are on the crystal's structure and ground state.", "r²SCAN puts the magnetic metals Cr, Fe and Co too low in energy beside many of their compounds, so one that has been made can seem unstable, most of all where that element is among its competing phases.", "r²SCAN can give a metal moments that are too large, or that the real one lacks, and can choose the wrong order."], "structure": {"cell": {"a": 2.965, "c": 8.807}, "sites": [["Ti", "2g", 0, 0, 0.3288], ["V", "1a", 0, 0, 0], ["Co", "1d", 0.5, 0.5, 0.5], ["Co", "2h", 0.5, 0.5, 0.1628]], "relaxed_in": "r²SCAN", "starting_structure": "a calculated one from the Alexandria database"}, "values": {"unscreened_plasma_energy_of_free_electrons_eV": 3.66, "least_unscreened_plasma_energy_over_polarisations_eV": 3.42, "polarisation_of_plasmon_and_onset": "none, as they are those of the mean ε", "lowest_plasmon_eV": 15.99, "interband_onset_eV": null, "reflectance_percent": {"450 nm": 55, "550 nm": 50, "633 nm": 49, "650 nm": 49}, "permittivity_at_633_nm": {"ε1": 14, "ε2": 21}, "interband_ε2": {"0.5 eV": 48, "0.75 eV": 24, "1 eV": 16, "1.25 eV": 17, "1.5 eV": 20, "2 eV": 21, "3 eV": 33, "5 eV": 9.4}, "colour_CIELAB": {"L*": 77, "a*": 0, "b*": -4, "C*": 4}, "sunlight_absorbed_by_an_opaque_piece_percent": 47, "daylight_through_a_10_nm_film_percent": 18, "width_of_hyperbolic_range_eV": 0.0, "absorption_of_a_small_sphere_in_water_um2_per_um3": {"400 to 700 nm": 7.2, "700 to 1350 nm": 4.8}, "mean_interband_ε2_from_800_to_2500_nm": 22}, "ground_state": {"method": "r²SCAN", "program": "dft", "energy_above_hull_meV_per_atom": 4, "magnetic_order": "ferromagnetic"}, "notes_on_the_results": {"notes": ["The free electrons' plasma energy is 3.66 eV (3.8 across c and 3.4 along c). The mean ε₁ first rises through zero at 0.97 eV, but with an ε₂ of 18 that is too damped to count as a plasmon. The lowest zero that is sharp, or has little loss, is the plasmon at 15.99 eV.", "Up to 8 eV, the mean ε₂ of the transitions between bands has a local peak of 33 at 3.0 eV. It is already over 1 at 0.3 eV, the lowest energy that is looked at, so no onset is given. A clear window, in which it stays under 1 just above the plasmon, is looked for only where the plasmon lies under 5 eV.", "Between 0.5 and 5 eV, a small sphere of it in water absorbs with its most prominent peak at 1.00 eV, where its cross-section for each volume is 5.6 μm² per μm³ and ε is 1.6 + 17i for the polarisation that absorbs most. By 5 eV that cross-section has risen further, to 53. The sphere's plasmon needs ε₁ near −3.5 and a small ε₂."]}, "run_times": {"this_property": ["r²SCAN single point with independent-particle optics (6 atoms, 1,152 k-points, 104 bands, k·p interpolation between the k-points, spin-polarised): 95 s on 4 vCPUs (AMD EPYC)."]}}